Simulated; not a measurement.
{"formula": "Sc8Si3AsTe4", "space_group": "R-3m", "property": "relaxed structure and formation energy", "method": {"name": "r²SCAN", "program": "dft", "known_error": "On compounds other than oxides and halides in our tests, it missed measured formation enthalpies by 0.06 eV per atom and volumes by 1.6% on average. Its competing phases and elements may have used any of our builds. Put on one zero, their energies agreed within 0.13 meV per atom in nine of ten, but about one magnetic run in fifty ended in another state."}, "notes": ["A learned potential took the relaxation's first steps, and DFT finished it. No distortion of lower symmetry was looked for, except any that an order of spins or orbitals brings, so the crystal may be unstable against one.", "The values with spin–orbit coupling rest on a further run, with no atom moved. All the others leave it out.", "The hull is built from a list of measured and predicted phases of these elements, in the same method. Most of those were relaxed by a learned potential and then loosely by DFT, which in a few left the potential's cell as it was.", "In our tests the cohesive energies of 22 transition metals missed by 0.4 eV per atom on average, and a compound carries its elements' errors in proportion.", "The states at the Fermi level are averaged over about 0.1 eV.", "A label such as Sc1 counts that element's sites, in the structure's order.", "The formation energy is relative to hcp Sc (ferromagnetic in r²SCAN, unlike the real metal; the moments lower that metal by about 40 meV per Sc atom), diamond Si, black As (not its usual form) and trigonal Te.", "Our list of phases has no other structure of this formula, so none was compared."], "structure": {"cell": {"a": 7.992, "c": 20.036}, "sites": [["Sc", "6c", 0, 0, 0.2391], ["Sc", "18h", 0.1647, 0.8353, 0.0949], ["Si", "9d", 0.5, 0, 0.5], ["As", "3b", 0, 0, 0.5], ["Te", "3a", 0, 0, 0], ["Te", "9e", 0.5, 0, 0]], "relaxed_in": "r²SCAN", "before_relaxation": {"source": "a calculated one from the Alexandria database", "space_group": "R-3m", "cell": {"a": 7.977, "c": 20.064}, "sites": [["Sc", "6c", 0, 0, 0.2391], ["Sc", "18h", 0.1647, 0.8353, 0.0949], ["Si", "9d", 0.5, 0, 0.5], ["As", "3b", 0, 0, 0.5], ["Te", "3a", 0, 0, 0], ["Te", "9e", 0.5, 0, 0]]}}, "values": {"formation_energy_eV_per_atom": -1.2, "energy_above_hull_meV_per_atom": 25, "cohesive_energy_eV_per_atom": 4.84, "band_gap_eV": 0.0, "states_at_fermi_level_per_eV_per_atom": 0.21, "unenhanced_sommerfeld_coefficient_mJ_per_K2_per_mol_of_atoms": 0.5, "density_g_per_cm3": 4.63, "volume_Å3_per_atom": 23.09, "magnetic_order": "none", "formation_energy_with_spin_orbit_eV_per_atom": -1.196, "band_gap_with_spin_orbit_eV": 0.0, "states_at_fermi_level_with_spin_orbit_per_eV_per_atom": 0.22, "dimensions_of_bonding": 3, "is_polar": false, "nearest_neighbours_Å": {"Sc–Si": 2.71, "Sc–As": 2.74, "Sc–Te": 2.97}, "neighbours": {"Sc1": "3 Si at 2.73 Å and 3 Te at 2.98 Å", "Sc2": "2 Si at 2.71 Å, 1 As at 2.74 Å and 3 Te (1 at 2.97 and 2 at 3.00 Å)", "Si": "6 Sc (4 at 2.71 and 2 at 2.73 Å) [octahedron, angles 85 to 95°]", "As": "6 Sc at 2.74 Å [AsSc₆ octahedron, angles 85 to 95°]", "Te1": "6 Sc at 2.97 Å [TeSc₆ octahedron, angles 83 to 97°]", "Te2": "6 Sc (2 at 2.98 and 4 at 3.00 Å) [TeSc₆ octahedron, angles 84 to 96°]"}, "shortest_distances_of_other_pairs_Å": {"Sc–Sc": 3.68, "Si–Si": 4.0}, "lowest_mixture_of_other_formulas": [{"formula": "Sc5Te6", "space_group": "P-3m1", "share_of_atoms": 0.344, "formation_energy_eV_per_atom": -1.433, "structure_is_by_analogy": true}, {"formula": "ScSi", "space_group": "Cmcm", "share_of_atoms": 0.281, "formation_energy_eV_per_atom": -0.87, "structure_is_from": "the Materials Project"}, {"formula": "Sc2AsTe", "space_group": "P6_3/mmc", "share_of_atoms": 0.25, "formation_energy_eV_per_atom": -1.547, "structure_is_by_analogy": true}, {"formula": "Sc5Si3", "space_group": "P6_3/mcm", "share_of_atoms": 0.125, "formation_energy_eV_per_atom": -0.81, "structure_is_from": "the Materials Project"}], "energy_above_that_mixture_meV_per_atom": 25}, "notes_on_the_results": {"notes": ["Through its 3 Te, Sc1 shares edges with 3 Sc, and corners with 9 Sc (Sc–Te–Sc 84 to 180°). Through its 1 As and 3 Te, Sc2 shares edges with 5 Sc, and corners with 10 Sc (Sc–As/Te–Sc 83 to 180°). That count leaves out Si.", "No lower state came from starting with parallel spins."]}, "run_times": {"relaxation_and_ground_state": ["The learned potential PET-MAD, first guess at the structure, which DFT may not use (16 atoms): 16 s on 4 vCPUs (AMD EPYC).", "r²SCAN single point, 2 runs (16 atoms): 15 s (108 k-points, light settings) and 18 s (3×3×3 k-mesh, spin-polarised) on 4 vCPUs (AMD EPYC).", "r²SCAN single point, 3 runs (16 atoms): from 8 s (108 k-points, spin-polarised, light settings) to 20 s (700 k-points) on 16 vCPUs (AMD EPYC), summing to 36 s.", "r²SCAN relaxation (16 atoms, 5×5×5 k-mesh, 4 steps): 12 s on 16 vCPUs (AMD EPYC).", "r²SCAN single point with band energies (16 atoms, 5×5×5 k-mesh, bands at 90 k-points): 17 s on 16 vCPUs (AMD EPYC).", "r²SCAN single point with density of states (16 atoms, 4×4×4 k-mesh, 8×8×8 k-mesh for the density of states): 14 s on 16 vCPUs (AMD EPYC).", "r²SCAN+SOC single point with density of states (16 atoms, 4×4×4 k-mesh, 8×8×8 k-mesh for the density of states): 56 s on 16 vCPUs (Intel Xeon).", "Together these used 39 vCPU-minutes."]}}